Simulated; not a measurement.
{"material": "amorphous Ba₀.₈Ga₀.₂O₀.₈N₀.₂ on 3C-SiC", "family": "amorphous insulators on silicon, germanium and other cubic channels", "design": {"channel": "3C-SiC", "host": "Ba", "guest": "Ga", "share": 0.2, "nitrogen": 0.2}, "what": "one cell of amorphous Ba₀.₈Ga₀.₂O₀.₈N₀.₂", "formula": "Ba40Ga10N10O40", "method": "Quenched from the melt with the learned potential PET-MAD, which also gave the vibrations, and relaxed with its cell in r²SCAN (our DFT code). The gap with vibrations is from one snapshot, so its difference from the gap at rest is noisy. A gap is at Γ. It passes over one filled level for every 20 anions, and up to as many empty ones that are spread over fewer than ten atoms. The optical permittivity is from r²SCAN in VASP.", "check_against_measurements": {"summary": "This method failed its check, against internal photoemission from one group on 12 channels and photoemission from seven groups on silicon. Between channels, a change in the insulator's conduction edge over the channel's valence edge was 0.68 eV off (root mean square), where 0.5 was allowed and predicting no change gives 0.70. A change of insulator was 0.69 eV off for electrons, against 0.64, and 0.87 for holes, against 0.92. Without silica, both were about twice as far off as predicting no change. Against internal photoemission, the conduction edges of insulators other than silica lay 0.5 eV too low on silicon, on average, and 0.5 eV too high on germanium. Barriers for holes were 0.7 eV too high on average, and Al₂O₃'s and HfO₂'s on silicon 0.9 to 2.3 eV too high. Nine of the alloy channels weren't compared, SiGe among them. The channel's gap, which the barrier for electrons subtracts, is unchecked, as are the density, the permittivity and the bonds.", "properties": {}}, "caveats": ["By our own rule, a cell is partly crystallised if its cations' strongest Bragg peak is over half a perfect crystal's. Glassy ones have 0.15 to 0.4 of it, and some lie between.", "The hybrid's gaps of these glasses can miss those of real films by about 2 eV either way. Silica's is 9.9 eV against a measured 8.9 (Afanas'ev and Stesmans, 2000)."], "quench_ps": 13.8, "partly_crystallised": false, "gap_ev": {"r2scan": 1.929, "hse06": 2.419, "dielectric_dependent_pbe0": 2.819, "dielectric_dependent_pbe0_with_vibrations": 2.876}, "cations": {"Ba": {"anions_around": 4.8, "median_bond_angstrom": 2.685}, "Ga": {"anions_around": 3.6, "median_bond_angstrom": 1.895}}, "largest_force_left_ev_angstrom": 0.023, "structure_from_learned_potential": {"lattice_angstrom": [[13.224, 0.0, 0.0], [0.0, 13.224, 0.0], [0.0, 0.0, 13.224]], "sites_fractional": [["O", 0.3408, 0.4855, 0.854], ["Ba", 0.4811, 0.8352, 0.8896], ["Ba", 0.7714, 0.4879, 0.3842], ["Ba", 0.6156, 0.0842, 0.8742], ["Ga", 0.8388, 0.6636, 0.1904], ["O", 0.8824, 0.7347, 0.7268], ["Ga", 0.8093, 0.0837, 0.514], ["Ba", 0.7776, 0.7825, 0.3932], ["Ba", 0.9421, 0.2269, 0.3838], ["Ba", 0.9501, 0.6166, 0.866], ["O", 0.6548, 0.2776, 0.8456], ["N", 0.6962, 0.467, 0.0271], ["Ba", 0.2899, 0.3548, 0.7165], ["Ba", 0.371, 0.1722, 0.9838], ["Ga", 0.6653, 0.243, 0.3873], ["O", 0.0366, 0.7993, 0.5275], ["O", 0.0246, 0.2569, 0.8346], ["O", 0.5997, 0.6787, 0.9283], ["Ba", 0.2348, 0.6324, 0.8188], ["N", 0.9109, 0.5298, 0.1864], ["Ba", 0.0503, 0.5429, 0.3182], ["Ba", 0.4606, 0.792, 0.6166], ["O", 0.755, 0.9509, 0.5489], ["O", 0.114, 0.4398, 0.1636], ["N", 0.118, 0.6243, 0.0107], ["Ba", 0.9144, 0.0813, 0.8864], ["O", 0.9519, 0.4324, 0.4472], ["Ba", 0.9929, 0.2928, 0.0791], ["O", 0.5975, 0.0663, 0.6555], ["Ba", 0.7645, 0.8368, 0.9201], ["N", 0.9187, 0.1349, 0.5795], ["Ga", 0.8269, 0.5083, 0.0724], ["Ba", 0.4037, 0.0952, 0.6658], ["O", 0.5331, 0.9824, 0.2456], ["Ga", 0.7076, 0.5935, 0.9516], ["N", 0.8157, 0.6623, 0.0345], ["O", 0.8927, 0.9478, 0.0228], ["Ba", 0.6695, 0.2732, 0.0618], ["Ga", 0.0359, 0.5332, 0.0844], ["Ga", 0.6851, 0.9586, 0.6762], ["N", 0.9219, 0.7589, 0.2592], ["Ba", 0.0879, 0.1317, 0.6778], ["Ba", 0.0136, 0.3615, 0.6048], ["O", 0.431, 0.0252, 0.8445], ["Ba", 0.9987, 0.8009, 0.078], ["O", 0.712, 0.6527, 0.2598], ["Ba", 0.4601, 0.3497, 0.4779], ["O", 0.1643, 0.8861, 0.1711], ["O", 0.628, 0.911, 0.0263], ["Ba", 0.241, 0.9626, 0.8563], ["O", 0.328, 0.792, 0.7565], ["N", 0.0741, 0.5321, 0.7262], ["Ba", 0.9669, 0.6361, 0.5737], ["N", 0.1841, 0.2629, 0.5601], ["O", 0.5436, 0.1102, 0.0629], ["O", 0.9398, 0.459, 0.991], ["O", 0.3963, 0.9369, 0.533], ["O", 0.7627, 0.5446, 0.8268], ["O", 0.1293, 0.9513, 0.7056], ["Ba", 0.5858, 0.7328, 0.1312], ["O", 0.833, 0.1952, 0.0138], ["O", 0.7891, 0.6383, 0.5079], ["O", 0.3791, 0.397, 0.2972], ["Ga", 0.2145, 0.1914, 0.4509], ["O", 0.532, 0.1876, 0.4199], ["Ba", 0.3362, 0.9576, 0.255], ["Ba", 0.8167, 0.0544, 0.1613], ["Ba", 0.2132, 0.845, 0.5893], ["Ba", 0.5319, 0.4318, 0.8781], ["N", 0.7548, 0.1312, 0.3929], ["Ba", 0.2356, 0.2991, 0.2309], ["Ba", 0.1201, 0.0629, 0.1278], ["O", 0.4608, 0.2913, 0.6614], ["Ba", 0.3525, 0.5868, 0.3494], ["O", 0.6611, 0.3532, 0.4783], ["Ba", 0.0793, 0.8258, 0.3394], ["O", 0.9738, 0.1526, 0.2159], ["O", 0.4563, 0.3505, 0.0416], ["Ba", 0.8301, 0.3587, 0.8597], ["Ba", 0.9353, 0.9053, 0.655], ["O", 0.4282, 0.6268, 0.1864], ["Ba", 0.6492, 0.2521, 0.6503], ["N", 0.1434, 0.5128, 0.6678], ["Ga", 0.1412, 0.2093, 0.8972], ["O", 0.6475, 0.3051, 0.2609], ["O", 0.2016, 0.6774, 0.3037], ["Ga", 0.5297, 0.9751, 0.1034], ["O", 0.1878, 0.2735, 0.0136], ["Ba", 0.4811, 0.1916, 0.2337], ["O", 0.107, 0.0774, 0.9384], ["O", 0.7727, 0.9846, 0.7824], ["O", 0.6165, 0.8413, 0.713], ["Ba", 0.2644, 0.7259, 0.1246], ["Ba", 0.2757, 0.45, 0.0264], ["Ba", 0.7139, 0.6657, 0.6864], ["O", 0.2496, 0.1854, 0.809], ["Ba", 0.537, 0.4632, 0.1797], ["O", 0.3052, 0.1241, 0.1735], ["O", 0.417, 0.8881, 0.0815], ["Ba", 0.5748, 0.0079, 0.4417]]}, "structure_after_r2scan": {"lattice_angstrom": [[13.114, -0.073, 0.367], [-0.073, 13.423, -0.155], [0.367, -0.155, 13.054]], "sites_fractional": [["O", 0.363, 0.5029, 0.8667], ["Ba", 0.4799, 0.8432, 0.8965], ["Ba", 0.7756, 0.4972, 0.3892], ["Ba", 0.6157, 0.0842, 0.8775], ["Ga", 0.8365, 0.6575, 0.1905], ["O", 0.8743, 0.7376, 0.7488], ["Ga", 0.8056, 0.0746, 0.5058], ["Ba", 0.7655, 0.7804, 0.3979], ["Ba", 0.9242, 0.2445, 0.3829], ["Ba", 0.9531, 0.6058, 0.863], ["O", 0.6646, 0.27, 0.8445], ["N", 0.6935, 0.4679, 0.0316], ["Ba", 0.3051, 0.3644, 0.7502], ["Ba", 0.362, 0.1766, 0.9974], ["Ga", 0.6664, 0.2301, 0.3839], ["O", 0.0421, 0.793, 0.5292], ["O", 0.0284, 0.2483, 0.8033], ["O", 0.6164, 0.6857, 0.9298], ["Ba", 0.2407, 0.6318, 0.8214], ["N", 0.9061, 0.5241, 0.1882], ["Ba", 0.0474, 0.5644, 0.3121], ["Ba", 0.4594, 0.8044, 0.6246], ["O", 0.7549, 0.9429, 0.5459], ["O", 0.1138, 0.4351, 0.1607], ["N", 0.1171, 0.6199, 0.011], ["Ba", 0.9263, 0.0742, 0.8839], ["O", 0.9608, 0.4625, 0.4578], ["Ba", 0.0105, 0.2851, 0.0664], ["O", 0.6047, 0.0644, 0.6615], ["Ba", 0.7734, 0.8367, 0.9236], ["N", 0.8987, 0.1418, 0.5787], ["Ga", 0.8264, 0.4998, 0.0738], ["Ba", 0.4116, 0.1059, 0.6687], ["O", 0.5194, 0.9945, 0.2542], ["Ga", 0.7146, 0.5913, 0.9548], ["N", 0.8236, 0.6551, 0.0347], ["O", 0.9066, 0.9538, 0.0298], ["Ba", 0.6683, 0.2725, 0.0597], ["Ga", 0.0359, 0.5251, 0.0818], ["Ga", 0.6871, 0.9565, 0.6791], ["N", 0.9217, 0.7492, 0.2613], ["Ba", 0.082, 0.1275, 0.6433], ["Ba", 0.0351, 0.3639, 0.5878], ["O", 0.4249, 0.031, 0.8561], ["Ba", 0.9998, 0.7957, 0.0768], ["O", 0.7057, 0.6484, 0.2608], ["Ba", 0.4848, 0.3674, 0.492], ["O", 0.1634, 0.8812, 0.161], ["O", 0.6348, 0.9188, 0.0356], ["Ba", 0.2322, 0.9736, 0.8525], ["O", 0.3206, 0.8043, 0.7693], ["N", 0.088, 0.5334, 0.7059], ["Ba", 0.9602, 0.6342, 0.5811], ["N", 0.1312, 0.2299, 0.4455], ["O", 0.5335, 0.1121, 0.0698], ["O", 0.9432, 0.4484, 0.9899], ["O", 0.3883, 0.9447, 0.5445], ["O", 0.765, 0.5342, 0.8261], ["O", 0.1036, 0.9578, 0.7137], ["Ba", 0.5848, 0.7313, 0.1331], ["O", 0.841, 0.2001, 0.0034], ["O", 0.7855, 0.646, 0.5172], ["O", 0.3852, 0.4011, 0.3237], ["Ga", 0.1565, 0.1049, 0.4033], ["O", 0.5306, 0.1901, 0.4349], ["Ba", 0.3263, 0.9506, 0.2571], ["Ba", 0.8068, 0.0662, 0.1631], ["Ba", 0.2101, 0.8506, 0.596], ["Ba", 0.5481, 0.4281, 0.8767], ["N", 0.7489, 0.1139, 0.3852], ["Ba", 0.221, 0.3159, 0.2797], ["Ba", 0.1062, 0.0567, 0.1395], ["O", 0.4742, 0.3022, 0.6731], ["Ba", 0.3505, 0.596, 0.3531], ["O", 0.6896, 0.3412, 0.4707], ["Ba", 0.0734, 0.8324, 0.3426], ["O", 0.9639, 0.1655, 0.2143], ["O", 0.4612, 0.3452, 0.0482], ["Ba", 0.8429, 0.3453, 0.8536], ["Ba", 0.9262, 0.8966, 0.6552], ["O", 0.4262, 0.6182, 0.1767], ["Ba", 0.6684, 0.2449, 0.647], ["N", 0.1678, 0.4896, 0.6843], ["Ga", 0.1475, 0.2145, 0.8649], ["O", 0.6463, 0.2857, 0.2572], ["O", 0.2058, 0.6922, 0.3018], ["Ga", 0.5298, 0.9798, 0.1115], ["O", 0.2162, 0.3095, 0.9391], ["Ba", 0.4677, 0.1955, 0.2482], ["O", 0.116, 0.1123, 0.9562], ["O", 0.7739, 0.981, 0.7851], ["O", 0.614, 0.8446, 0.7226], ["Ba", 0.2672, 0.723, 0.1184], ["Ba", 0.29, 0.4546, 0.0394], ["Ba", 0.7031, 0.6649, 0.7041], ["O", 0.2416, 0.1639, 0.7655], ["Ba", 0.5383, 0.4622, 0.1878], ["O", 0.2796, 0.1425, 0.1941], ["O", 0.422, 0.8853, 0.0907], ["Ba", 0.5674, 0.0071, 0.4427]]}, "run_times": ["r²SCAN and HSE06 on the channel's crystal in our DFT code (8 atoms): 9 s on 16 vCPUs (AMD EPYC).", "melt, quench and vibrations of the glass with PET-MAD, 6 runs (100 atoms): 781 to 1,252 s each on 4 vCPUs (Intel Xeon).", "r²SCAN relaxation of the glass in our DFT code, 5 runs (100 atoms): 362 to 1,220 s each on 16 vCPUs (AMD EPYC, Intel Xeon).", "levels of the glass in our DFT code, once with HSE06 and twice with dielectric-dependent PBE0, 5 runs (100 atoms): 340 to 682 s each on 16 vCPUs (AMD EPYC, Intel Xeon).", "r²SCAN relaxation of the glass in our DFT code, with no result: 716 s on 16 vCPUs (Intel Xeon).", "melt and quench of the insulator on the channel with PET-MAD, 10 runs (228 atoms): 716 to 1,786 s each on 16 vCPUs (AMD EPYC, Intel Xeon).", "r²SCAN relaxation of the stack in our DFT code, 10 runs (228 atoms): 194 to 569 s each on 16 vCPUs (Intel Xeon)."]}